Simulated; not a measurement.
{"series": "β-Hydride elimination from OiPr in Ga(OiPr)Z2, in the gas", "what_changes": "the ligand Z, which stays", "about": "These values are gathered from the members' own records, and the series may have further members that aren't given here. A pair of members is compared in the methods that have both. The methods disagree on it if two put it in opposite orders, each by more than any stated margin, and it's otherwise too close to tell if one is within that margin. Signs are counted likewise. A percentage is null where the mean size is within the margin. Agreement between methods doesn't show that they're right.", "quantities": [{"quantity": "the reaction's enthalpy at 298 K, in kJ/mol", "methods_and_checks": ["Single points, in Gaussian bases, on PBE0-D3(BJ) structures, with shared vibrational and spin–orbit terms. CCSD(T) is in a triple-zeta basis, with MP2's correction to quadruple zeta. A member may never have been made. The check that follows covers only the members that are marked as within it. On 16 measured enthalpies of reductive elimination (of H2, CH4, SiH4 or a halogen, mostly from groups 13 and 14), ωB97M-V is off by a mean of 11 kJ/mol (3.7%), and passes the marks that were set beforehand."], "members": [{"member": "GaH2(OiPr) (Z = H)", "ωB97M-V": 110.7, "PBE0-D3(BJ)": 115.8, "r²SCAN-D4": 115.9, "ωB97M(2)": 117.1, "CCSD(T)": 120.2}, {"member": "GaMe2(OiPr) (Z = Me)", "ωB97M-V": 116.4, "PBE0-D3(BJ)": 120.3, "r²SCAN-D4": 119.8, "ωB97M(2)": 121.9, "CCSD(T)": 125.7}, {"member": "GaCl2(OiPr) (Z = Cl)", "ωB97M-V": 88.3, "PBE0-D3(BJ)": 93.1, "r²SCAN-D4": 92.2, "ωB97M(2)": 95.8, "CCSD(T)": 99.1}], "agreement": {"margin": 4.0, "all methods": {"on_each_member's_sign": {"agree": 3, "disagree": 0}, "on_each_pair's_order": {"agree": 2, "disagree": 0, "too_close_to_tell": 1}}, "PBE0-D3(BJ) against ωB97M-V": {"on_each_member's_sign": {"agree": 3, "disagree": 0}, "on_each_pair's_order": {"agree": 3, "disagree": 0}, "mean_difference": 4.6, "mean_absolute_difference_as_percent_of_the_mean_size": 4.4, "mean_absolute_difference_in_changes_between_members_as_percent_of_their_mean_size": 4.3}, "r²SCAN-D4 against ωB97M-V": {"on_each_member's_sign": {"agree": 3, "disagree": 0}, "on_each_pair's_order": {"agree": 2, "disagree": 0, "too_close_to_tell": 1}, "mean_difference": 4.17, "mean_absolute_difference_as_percent_of_the_mean_size": 4.0, "mean_absolute_difference_in_changes_between_members_as_percent_of_their_mean_size": 6.4}, "ωB97M(2) against ωB97M-V": {"on_each_member's_sign": {"agree": 3, "disagree": 0}, "on_each_pair's_order": {"agree": 3, "disagree": 0}, "mean_difference": 6.47, "mean_absolute_difference_as_percent_of_the_mean_size": 6.2, "mean_absolute_difference_in_changes_between_members_as_percent_of_their_mean_size": 7.1}, "CCSD(T) against ωB97M-V": {"on_each_member's_sign": {"agree": 3, "disagree": 0}, "on_each_pair's_order": {"agree": 3, "disagree": 0}, "mean_difference": 9.87, "mean_absolute_difference_as_percent_of_the_mean_size": 9.4, "mean_absolute_difference_in_changes_between_members_as_percent_of_their_mean_size": 5.3}}}, {"quantity": "the saddle point's enthalpy over the separate reactants at 298 K, in kJ/mol", "methods_and_checks": ["Single points, in Gaussian bases, on PBE0-D3(BJ) structures, with shared vibrational and spin–orbit terms. CCSD(T) is in a triple-zeta basis, with MP2's correction to quadruple zeta. A member may never have been made. The check that follows covers only the members that are marked as within it. A check on 9 measured activation energies (of β-hydride elimination from alkyls of B, Al and Ga, and of the decay of SiH4, Si2H6 and GeH4) missed its marks, as only 5 gave a saddle in PBE0. With ωB97M-V added for such saddles, 9 of the same cases give one, and ωB97M-V is off by a mean of 10 kJ/mol (6.3%), and most on Si2H6, whose saddle lies under its products. Its changes between like molecules are 83% off, and too few are clear for a verdict."], "members": [{"member": "GaH2(OiPr) (Z = H)", "note": "In enthalpy the saddle lies below the separate products, so parting those takes more than this barrier.", "ωB97M-V": 109.4, "PBE0-D3(BJ)": 104.5, "r²SCAN-D4": 93.6, "ωB97M(2)": 114.3, "CCSD(T)": 115.9}, {"member": "GaMe2(OiPr) (Z = Me)", "note": "In enthalpy the saddle lies below the separate products, so parting those takes more than this barrier.", "ωB97M-V": 116.1, "PBE0-D3(BJ)": 111.7, "r²SCAN-D4": 101.0, "ωB97M(2)": 120.1, "CCSD(T)": 121.9}, {"member": "GaCl2(OiPr) (Z = Cl)", "ωB97M-V": 115.7, "PBE0-D3(BJ)": 111.0, "r²SCAN-D4": 102.4, "ωB97M(2)": 120.7, "CCSD(T)": 122.0}], "agreement": {"margin": 4.0, "all methods": {"on_each_member's_sign": {"agree": 3, "disagree": 0}, "on_each_pair's_order": {"agree": 2, "disagree": 0, "too_close_to_tell": 1}}, "PBE0-D3(BJ) against ωB97M-V": {"on_each_member's_sign": {"agree": 3, "disagree": 0}, "on_each_pair's_order": {"agree": 2, "disagree": 0, "too_close_to_tell": 1}, "mean_difference": -4.67, "mean_absolute_difference_as_percent_of_the_mean_size": 4.1, "mean_absolute_difference_in_changes_between_members_as_percent_of_their_mean_size": 7.5}, "r²SCAN-D4 against ωB97M-V": {"on_each_member's_sign": {"agree": 3, "disagree": 0}, "on_each_pair's_order": {"agree": 2, "disagree": 0, "too_close_to_tell": 1}, "mean_difference": -14.7, "mean_absolute_difference_as_percent_of_the_mean_size": 13.0, "mean_absolute_difference_in_changes_between_members_as_percent_of_their_mean_size": 37.3}, "ωB97M(2) against ωB97M-V": {"on_each_member's_sign": {"agree": 3, "disagree": 0}, "on_each_pair's_order": {"agree": 2, "disagree": 0, "too_close_to_tell": 1}, "mean_difference": 4.63, "mean_absolute_difference_as_percent_of_the_mean_size": 4.1, "mean_absolute_difference_in_changes_between_members_as_percent_of_their_mean_size": 14.9}, "CCSD(T) against ωB97M-V": {"on_each_member's_sign": {"agree": 3, "disagree": 0}, "on_each_pair's_order": {"agree": 2, "disagree": 0, "too_close_to_tell": 1}, "mean_difference": 6.2, "mean_absolute_difference_as_percent_of_the_mean_size": 5.5, "mean_absolute_difference_in_changes_between_members_as_percent_of_their_mean_size": 10.4}}}]}